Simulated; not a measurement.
{"formula": "MnNiRuAl", "space_group": "F-43m", "property": "Bader charges", "method": {"name": "r²SCAN, with Bader's analysis of the density", "program": "our DFT code", "known_error": "In our tests on over 100 crystals, our DFT code's and VASP's mean charges of an element differed by 0.01 e in the median, and by about 0.3 e at most, in perchlorates, where our DFT code's match a calculation with all the electrons."}, "notes": ["A Bader charge is not an oxidation state: in a salt it's usually smaller, and in an alloy it also counts how the atoms share the space.", "Our own script averages the atoms' charges, and gives any maximum of the density on a bond between two like atoms of a non-metal or metalloid to those atoms.", "Electrons between the atoms, as in an electride, count as an atom's unless the density has a maximum there.", "The remaining notes are on the crystal's structure and ground state.", "r²SCAN can give a metal moments that are too large, or that the real one lacks, and can choose the wrong order."], "values": {"mean_charges_e": {"Mn": 0.67, "Ni": -0.76, "Ru": -1.76, "Al": 1.86}, "mean_basin_volumes_Å3": {"Mn": 10.3, "Ni": 14.0, "Ru": 20.6, "Al": 5.8}}, "structure": {"cell": {"a": 5.875}, "sites": [["Mn", "4a", 0, 0, 0], ["Ni", "4c", 0.25, 0.25, 0.25], ["Ru", "4d", 0.75, 0.75, 0.75], ["Al", "4b", 0.5, 0.5, 0.5]], "relaxed_in": "r²SCAN", "starting_structure": "a calculated one from the Open Quantum Materials Database"}, "ground_state": {"method": "r²SCAN", "program": "our DFT code", "energy_above_hull_meV_per_atom": 41, "magnetic_order": "ferromagnetic"}, "run_times": {"this_property": ["Our DFT code, r²SCAN single point with Bader charges (4 atoms, 16×16×16 k-mesh, spin-polarised): 44 s on 4 vCPUs (AMD EPYC)."]}}